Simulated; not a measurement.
{"formula": "LaZnInTe3", "space_group": "Cmcm", "property": "relaxed structure and formation energy", "method": {"name": "r²SCAN+rVV10", "program": "dft"}, "notes": ["A learned potential took the relaxation's first steps, and DFT finished it. No distortion of lower symmetry was looked for, except any that an order of spins or orbitals brings, so the crystal may be unstable against one.", "The values with spin–orbit coupling rest on a further run, with no atom moved. All the others leave it out.", "The hull is built from a list of measured and predicted phases of these elements, in the same method. Most of those were relaxed by a learned potential and then loosely by DFT, which in a few left the potential's cell as it was.", "A label such as Te1 counts that element's sites, in the structure's order.", "Our list of phases has no other structure of this formula, so none was compared.", "The gap in r²SCAN+rVV10 is typically 20 to 30% too narrow, by our tests."], "structure": {"cell": {"a": 4.44, "b": 14.954, "c": 11.985}, "sites": [["La", "4a", 0, 0, 0], ["Zn", "4c", 0, 0.4656, 0.25], ["In", "4c", 0, 0.7557, 0.25], ["Te", "4c", 0, 0.0757, 0.25], ["Te", "8f", 0, 0.3575, 0.0742]], "relaxed_in": "r²SCAN+rVV10", "before_relaxation": {"source": "a calculated one from the Open Quantum Materials Database", "space_group": "Cmcm", "cell": {"a": 4.459, "b": 15.346, "c": 12.056}, "sites": [["La", "4a", 0, 0, 0], ["Zn", "4c", 0, 0.4668, 0.25], ["In", "4c", 0, 0.757, 0.25], ["Te", "4c", 0, 0.0756, 0.25], ["Te", "8f", 0, 0.36, 0.0734]]}}, "values": {"formation_energy_eV_per_atom": -0.957, "energy_above_hull_meV_per_atom": 107, "cohesive_energy_eV_per_atom": 3.64, "band_gap_eV": 1.25, "gap_is_direct": false, "least_direct_gap_eV": 1.33, "density_g_per_cm3": 5.86, "volume_Å3_per_atom": 33.16, "magnetic_order": "none", "formation_energy_with_spin_orbit_eV_per_atom": -0.949, "band_gap_with_spin_orbit_eV": 1.19, "least_direct_gap_with_spin_orbit_eV": 1.27, "dimensions_of_bonding": 3, "is_polar": false, "nearest_neighbours_Å": {"Zn–Te": 2.66, "La–Te": 3.2, "In–Te": 3.42}, "neighbours": {"La": "6 Te at 3.20 Å [LaTe₆ octahedron]", "Zn": "4 Te (2 at 2.66 and 2 at 2.76 Å) [ZnTe₄ tetrahedron, angles 105 to 111°]", "In": "6 Te (4 at 3.42 and 2 at 3.49 Å) [InTe₆ trigonal prism]", "Te1": "2 Zn at 2.76 Å (107° apart), 2 La at 3.20 Å and 2 In at 3.49 Å", "Te2": "1 Zn at 2.66 Å, 2 La at 3.20 Å and 2 In at 3.42 Å"}, "shortest_distances_of_other_pairs_Å": {"La–Zn": 3.76, "Zn–In": 3.84}, "lowest_mixture_of_other_formulas": [{"formula": "LaInTe2", "space_group": "Amm2", "share_of_atoms": 0.667, "formation_energy_eV_per_atom": -1.328, "structure_is_from": "Alexandria"}, {"formula": "ZnTe", "space_group": "F-43m", "share_of_atoms": 0.333, "formation_energy_eV_per_atom": -0.534, "structure_is_from": "the Materials Project"}], "energy_above_that_mixture_meV_per_atom": 107}, "notes_on_the_results": {"notes": ["Through its 6 Te, La shares edges with 2 La, 4 Zn and 2 In, and corners with 2 La (La–Te–La 139°) and 8 In. Through its 4 Te, Zn shares edges with 4 La and 3 In, and corners with 2 Zn (Zn–Te–Zn 107°) and 2 In. Through its 6 Te, In shares faces with 2 In, edges with 2 La and 3 Zn, and corners with 8 La and 2 Zn.", "The formation energy is relative to double hcp La, hcp Zn, fcc In and trigonal Te.", "No moments survive from a start with parallel spins.", "The band gap is indirect, from a point near k = (0, 0.57, 0) to the zone-boundary point k = (0, 1, 0). At their nearest, the two edges' k-points lie 0.18 Å⁻¹ apart. The least direct gap lies at a point near k = (0, 0.62, 0). Here k is in the reciprocal axes of the conventional cell."], "on_the_method": {"known_error": "On compounds with a large volume per atom in our tests, it missed measured formation enthalpies by 0.06 eV per atom and volumes by 1.7% on average. Its competing phases and elements may have used any of our builds. Put on one zero, their energies agreed within 0.13 meV per atom in nine of ten, but about one magnetic run in fifty ended in another state."}}, "run_times": {"relaxation_and_ground_state": ["The learned potential PET-MAD, first guess at the structure, which DFT may not use (12 atoms): 10 s on 4 vCPUs (Intel Xeon).", "r²SCAN+rVV10 single point, 2 runs (12 atoms): 11 s (20 k-points) and 25 s (24 k-points, spin-polarised) on 4 vCPUs (AMD EPYC).", "r²SCAN+rVV10 relaxation (12 atoms, 24 k-points, 8 steps): 34 s on 4 vCPUs (AMD EPYC).", "r²SCAN+rVV10 relaxation (12 atoms, 120 k-points, 3 steps): 13 s on 16 vCPUs (AMD EPYC).", "r²SCAN+rVV10 single point with band energies (12 atoms, 24 k-points, bands at 49 k-points): 10 s on 16 vCPUs (AMD EPYC).", "r²SCAN+rVV10 single point with band energies, 2 runs (12 atoms, 24 k-points): 15 s (bands at 6 k-points) and 19 s (bands at 12 k-points) on 4 vCPUs (AMD EPYC).", "r²SCAN+rVV10+SOC single point with band energies (12 atoms, 20 k-points, bands at 12 k-points): 15 s on 16 vCPUs (AMD EPYC).", "Together these used 18 vCPU-minutes."]}}